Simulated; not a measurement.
{"formula": "Y3InSe", "space_group": "Pnma", "property": "magnetic ground state among collinear orders", "method": {"name": "r²SCAN+rVV10", "program": "dft", "known_error": "On metals with no moment on V to Ni or in an f shell in our tests, it told rightly whether a magnet has a net moment or is an antiferromagnet in 4 of 7, gave moments to 7 of 18 that have no magnetic order, and made weak magnets' moments several times too large. Its competing phases and elements may have used any of our builds. Put on one zero, their energies agreed within 0.13 meV per atom in nine of ten, but about one magnetic run in fifty ended in another state."}, "notes": ["The moments are spins alone, and a site's is that within a sphere whose radius is about 0.4 of its atom's shortest bond.", "A label such as Y1 counts that element's sites, in the structure's order."], "caution": "Some of these results are doubtful; see the notes after them.", "values": {"magnetic_order": "antiferromagnetic", "kind_of_order_is_decided_in_this_method": true, "net_moment_μB_per_formula_unit": 0.0, "site_moments_μB": {"Y1": [0.14, -0.14, 0.12, -0.12], "Y2": [0.14, -0.14, 0.08, -0.08], "Y3": [0.1, -0.1, 0.09, -0.09], "In": [0.04, -0.04, 0.01, -0.01], "Se": [0.01, -0.01]}, "list_of_orders": [{"order": "spins opposed in none of the Y1–Y3 pairs at 3.92 Å, all of the Y1–Y1 pairs at 4.08 Å and all of the Y1–Y3 pairs at 5.58 Å", "energy_meV_per_magnetic_atom": -4.0}, {"order": "the ground state's order (spins opposed in half of the Y1–Y2 pairs at 3.73 Å, half of the Y1–Y3 pairs at 3.92 Å, all of the Y1–Y1 pairs at 4.08 Å, half of the Y1–Y3 pairs at 5.58 Å and half of the Y1–Y2 pairs at 5.62 Å)", "energy_meV_per_magnetic_atom": -3.3}, {"order": "spins opposed in all of the Y1–Y3 pairs at 3.92 Å, none of the Y1–Y1 pairs at 4.08 Å and all of the Y1–Y3 pairs at 5.58 Å", "energy_meV_per_magnetic_atom": -1.7}, {"order": "parallel spins", "energy_meV_per_magnetic_atom": 0}]}, "structure": {"cell": {"a": 9.033, "b": 4.008, "c": 15.033}, "sites": [["Y", "4c", 0.0356, 0.25, 0.1181], ["Y", "4c", 0.1578, 0.25, 0.5141], ["Y", "4c", 0.296, 0.25, 0.7818], ["In", "4c", 0.4289, 0.25, 0.173], ["Se", "4c", 0.1578, 0.25, 0.9459]], "relaxed_in": "r²SCAN+rVV10", "starting_structure": "a calculated one from the Alexandria database"}, "ground_state": {"method": "r²SCAN+rVV10", "program": "dft", "energy_above_hull_meV_per_atom": 20}, "notes_on_the_results": {"notes": ["By their coarse meshes of k-points, the list's energies can be several meV off.", "Spins are parallel out to 3.52 Å, and opposed in half of the Y1–Y2 pairs at 3.76 Å and in half of the Y1–Y3 pairs at 3.90 Å. The pairs that Se bridges at over 140° are Y–Se–Y at 5.58 Å (176°) and 5.63 Å (178°), half opposed. Each spin is spread over several atoms or lies between them. The spin density's absolute value adds up to 1.19 μB per formula unit, and the moments within atomic spheres, without their signs, to 0.37. The state that counts as parallel spins has a net moment of 0.80 μB per formula unit. DFT often gives a metal weak moments that the real one lacks, so this one's may not be real.", "This is the lowest state found from 21 collinear starts. The list's distances and energies, per Y, are from rougher runs with fewer k-points, on the structure relaxed from parallel spins. With the two compared states relaxed and with the full k-points, this state lies 4.2 meV per Y below parallel spins. Most of the moment lies outside the spheres of the atoms that count as magnetic, so these energies aren't couplings between those atoms' spins. The list leaves out the starts that lost their opposed spins, or that were compared only on other k-points, and some higher states. With the full k-points, the start that is lowest in the list ends 0.2 meV per Y above this order, before either is relaxed."]}}